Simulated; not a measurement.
{"series": "CCHCH2O* + O* → CCHCHO* + OH*, on the clean faces of conductors", "what_changes": "the face", "about": "These values are gathered from the members' own records, and the series may have further members that aren't given here. A pair of members is compared in the methods that have both. The methods disagree on it if two put it in opposite orders, each by more than any stated margin, and it's otherwise too close to tell if one is within that margin. Signs are counted likewise. A percentage is null where the mean size is within the margin. Agreement between methods doesn't show that they're right.", "quantities": [{"quantity": "the reaction's energy, in eV", "methods_and_checks": ["Plane-wave PAW DFT. rev-vdW-DF2 made the structures and vibrations, from starts that learned potentials proposed, and r²SCAN+rVV10, optB88-vdW and RPBE are single points on those structures. optB88-vdW is close kin to rev-vdW-DF2, so their agreement shows little, and RPBE has no dispersion, so it binds large fragments too weakly. A star marks what is adsorbed. Each fragment is alone in its cell on a clean face, where a film that grows is crowded and rough. Energies are electronic, with no zero-point energy unless they say so. Against 9 binding energies of H, O and small molecules on Ru, Rh and Ir, derived from measurements, the mean absolute error was 0.33 eV (29% of the mean size) in rev-vdW-DF2, 0.49 (43%) in r²SCAN+rVV10, 0.33 (29%) in optB88-vdW and 0.29 (25%) in RPBE. In rev-vdW-DF2, all of them were too strong. RPBE's error is mostly that of NH₃ and two alkanes, which it binds too weakly or not at all. In rev-vdW-DF2, 7 differences between them of over 0.2 eV (0.61 on average) were 25% off, and 100% had the right sign. So rev-vdW-DF2 missed our pass mark (0.2 eV and 25%, with differences under 50% off and 85% right in sign). Trends between faces are barely tested. No measured case had a halogen, a precursor or a large ligand, or was on Mo or a compound."], "members": [{"member": "Co(0001)", "rev-vdW-DF2": 0.08, "r²SCAN+rVV10": 0.15, "optB88-vdW": 0.07, "RPBE": -0.08}, {"member": "Pt(111)", "rev-vdW-DF2": -0.56, "r²SCAN+rVV10": -0.54, "optB88-vdW": -0.56, "RPBE": -0.63}], "agreement": {"margin": 0.05, "all methods but RPBE": {"on_each_member's_sign": {"agree": 2, "disagree": 0}, "on_each_pair's_order": {"agree": 1, "disagree": 0}}, "all methods": {"on_each_member's_sign": {"agree": 1, "disagree": 1}, "on_each_pair's_order": {"agree": 1, "disagree": 0}}, "r²SCAN+rVV10 against rev-vdW-DF2": {"on_each_member's_sign": {"agree": 2, "disagree": 0}, "on_each_pair's_order": {"agree": 1, "disagree": 0}, "mean_difference": 0.045, "mean_absolute_difference_as_percent_of_the_mean_size": 14.1, "mean_absolute_difference_in_changes_between_members_as_percent_of_their_mean_size": 7.8}, "optB88-vdW against rev-vdW-DF2": {"on_each_member's_sign": {"agree": 2, "disagree": 0}, "on_each_pair's_order": {"agree": 1, "disagree": 0}, "mean_difference": -0.005, "mean_absolute_difference_as_percent_of_the_mean_size": 1.6, "mean_absolute_difference_in_changes_between_members_as_percent_of_their_mean_size": 1.6}, "RPBE against rev-vdW-DF2": {"on_each_member's_sign": {"agree": 1, "disagree": 1}, "on_each_pair's_order": {"agree": 1, "disagree": 0}, "mean_difference": -0.115, "mean_absolute_difference_as_percent_of_the_mean_size": 35.9, "mean_absolute_difference_in_changes_between_members_as_percent_of_their_mean_size": 14.1}}}, {"quantity": "the barrier, as the rise from the reactants to the highest of them, the top and the products, in eV", "methods_and_checks": ["Plane-wave PAW DFT. rev-vdW-DF2 made the structures and vibrations, from starts that learned potentials proposed, and r²SCAN+rVV10, optB88-vdW and RPBE are single points on those structures. optB88-vdW is close kin to rev-vdW-DF2, so their agreement shows little, and RPBE has no dispersion, so it binds large fragments too weakly. A star marks what is adsorbed. Each fragment is alone in its cell on a clean face, where a film that grows is crowded and rough. Energies are electronic, with no zero-point energy unless they say so. Against 15 barriers of small molecules on Ru, Rh, Ir and NiAl, derived from measurements (three are those of functionals that match molecular beams, one of them RPBE), the mean absolute error was 0.41 eV (46% of the mean size) in rev-vdW-DF2, 0.50 (55%) in r²SCAN+rVV10, 0.35 (39%) in optB88-vdW and 0.16 (18%) in RPBE. On average rev-vdW-DF2 put the 7 from the gas 0.56 eV (77%) too low, the 5 splittings on the surface 0.29 eV (31%) too low and the 3 recombinations 0.28 eV (22%) too high. In rev-vdW-DF2, 29 differences between them of over 0.2 eV (0.87 on average) were 58% off, and 86% had the right sign. So rev-vdW-DF2 missed our pass mark (0.2 eV and 25%, with differences under 50% off and 85% right in sign). RPBE met it. Trends between faces are barely tested. No measured case had a halogen, a precursor or a large ligand, or was on Mo or a silicide."], "members": [{"member": "Co(0001)", "rev-vdW-DF2": 1.11, "r²SCAN+rVV10": 1.11, "optB88-vdW": 1.15, "RPBE": 1.16}, {"member": "Pt(111)", "rev-vdW-DF2": 1.15, "r²SCAN+rVV10": 1.39, "optB88-vdW": 1.16, "RPBE": 1.17}], "agreement": {"margin": 0.05, "all methods but RPBE": {"on_each_member's_sign": {"agree": 2, "disagree": 0}, "on_each_pair's_order": {"agree": 0, "disagree": 0, "too_close_to_tell": 1}}, "all methods": {"on_each_member's_sign": {"agree": 2, "disagree": 0}, "on_each_pair's_order": {"agree": 0, "disagree": 0, "too_close_to_tell": 1}}, "r²SCAN+rVV10 against rev-vdW-DF2": {"on_each_member's_sign": {"agree": 2, "disagree": 0}, "on_each_pair's_order": {"agree": 0, "disagree": 0, "too_close_to_tell": 1}, "mean_difference": 0.12, "mean_absolute_difference_as_percent_of_the_mean_size": 10.6, "mean_absolute_difference_in_changes_between_members_as_percent_of_their_mean_size": null}, "optB88-vdW against rev-vdW-DF2": {"on_each_member's_sign": {"agree": 2, "disagree": 0}, "on_each_pair's_order": {"agree": 0, "disagree": 0, "too_close_to_tell": 1}, "mean_difference": 0.025, "mean_absolute_difference_as_percent_of_the_mean_size": 2.2, "mean_absolute_difference_in_changes_between_members_as_percent_of_their_mean_size": null}, "RPBE against rev-vdW-DF2": {"on_each_member's_sign": {"agree": 2, "disagree": 0}, "on_each_pair's_order": {"agree": 0, "disagree": 0, "too_close_to_tell": 1}, "mean_difference": 0.035, "mean_absolute_difference_as_percent_of_the_mean_size": 3.1, "mean_absolute_difference_in_changes_between_members_as_percent_of_their_mean_size": null}}}]}